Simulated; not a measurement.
{"formula": "SrAl2Sb2O7", "space_group": "R32", "property": "Pockels effect", "method": {"name": "r²SCAN perturbation theory for χ⁽²⁾, the Raman tensors, the Born charges and the vibrations at Γ, in a clamped cell at 0 K and at low optical frequency", "program": "The DFT code, with our own scripts for combining those by Veithen, Gonze and Ghosez's formula", "known_error": "In our tests on ten bulk crystals with gaps over 1.5 eV in r²SCAN, a main entry was typically 16% from the measured one and 0.6 to 1.3 times it, but three or four times off against films of AlN and GaN, and other entries were rougher."}, "notes": ["r is in Voigt's notation, with x along a and z along c. Symmetry gives the entries that aren't listed, and all change sign in the inverted crystal.", "Each largest value is over all polarisations of the light and directions of the field. The field's sense, which isn't given, is the one that makes r positive, and its parts' signs follow that.", "A field E changes the refractive index n by −n³rE/2.", "The values leave out spin–orbit coupling.", "The remaining notes are on the crystal's structure and ground state.", "The gap in r²SCAN is typically 20 to 30% too narrow, by our tests."], "structure": {"cell": {"a": 5.36, "c": 23.355}, "sites": [["Sr", "3a", 0, 0, 0], ["Al", "6c", 0, 0, 0.4263], ["Sb", "6c", 0, 0, 0.2214], ["O", "3b", 0, 0, 0.5], ["O", "18f", -0.0002, 0.613, 0.0672]], "relaxed_in": "r²SCAN", "starting_structure": "a calculated one, made by putting other elements into a structure from the Materials Project or the Crystallography Open Database and relaxing it with the learned potential PET-OMat"}, "values": {"largest_r_pm_per_V": 1.03, "largest_n3r_pm_per_V": 6.4, "largest_n3r_over_the_permittivity_along_the_field_pm_per_V": 0.73, "of_the_largest_r": {"light_polarised": "at θ = 67° from z and φ = 30° from x", "field": "along b", "electrons_part_pm_per_V": 0.7, "ions_part_pm_per_V": 0.32, "clamped_permittivity_along_the_field": 8.78, "vibrations_that_give_most": [{"frequency_cm-1": 125, "part_pm_per_V": 0.39, "kinetic_energy": "57% on Sr and 34% on O"}, {"frequency_cm-1": 554, "part_pm_per_V": -0.26, "kinetic_energy": "77% on O and 14% on Al"}, {"frequency_cm-1": 53, "part_pm_per_V": 0.21, "kinetic_energy": "60% on Sb and 30% on O"}]}, "r_pm_per_V": {"r11": 0.83, "r41": 0.44}, "electrons_parts_pm_per_V": {"r11": 0.84, "r41": 0.0}, "ions_parts_pm_per_V": {"r11": 0.0, "r41": 0.44}, "refractive_indices_for_light_polarised": {"across c": 1.861, "along c": 1.727}}, "ground_state": {"method": "r²SCAN", "program": "dft", "energy_above_hull_meV_per_atom": 25, "magnetic_order": "none"}, "notes_on_the_results": {"notes": ["The electrons' response keeps r²SCAN's own gap, which is about 3.7 eV on its k-mesh, though a mesh can miss the band edges. The cell is clamped, as above its acoustic resonances, so the part that a piezoelectric strain adds is left out.", "The product n³r is largest for about the same light and field as r.", "The ratio of n³r to the clamped permittivity along the field is largest for about the same light and field as r."]}, "run_times": {"this_property": ["r²SCAN DFPT Raman tensors and χ⁽²⁾ with their ground state (12 atoms, 3×3×3 k-mesh, 4×4×4 k-mesh for the density and further k-points of its own for the field's response): 58 s on 16 vCPUs (Intel Xeon).", "r²SCAN DFPT Γ-point phonons, permittivity and Born charges with their ground state (12 atoms, 49 k-points, further k-points of its own for the field's response): 29 s on 16 vCPUs (AMD EPYC).", "Together these used 23 vCPU-minutes."]}}